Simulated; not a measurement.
{"material": "amorphous Ge₁₉S₇₅Se₆", "family": "selector and phase-change alloys", "design": {"base": "S", "second": "Ge", "second_percent": 19, "third": "Se", "third_percent": 6, "fourth": null, "fourth_percent": 0}, "nominal_atomic_percent": {"Ge": 19.0, "S": 75.0, "Se": 6.0}, "method": "One cell of this glass, which learned potentials quenched from the melt and DFT then relaxed. One cell's values scatter about the glass's. The melts were cooled under a load, which was chosen to bring six trial glasses near their measured densities. So fast a quench leaves more disorder than a real glass has, and the composition may really crystallise or unmix. VASP then calculated the cells in r²SCAN+rVV10 at one k-point, without spin. A cell counts as relaxed if no force is over 0.15 eV/Å. A learned potential proposes how the ions follow a strain or a field, and directions in which it slides are pinned. That can leave one cell's modulus a fifth too high. The moduli are Voigt's averages, an upper bound. Neighbours are counted within 0.4 Å of the sum of their covalent radii but not across four-membered rings, and their means are over the atoms. The mean bond length averages each kind of bond's median. The formation energy is from the elements' crystals and molecules, whose runs had their own cutoff and k-meshes, with no correction. The electrons' responses are plain r²SCAN's. The spectrum is of independent electrons on a finer mesh, with the empty bands raised by HSE06's shift. Tauc's line is fitted where α is 100,000 to 400,000 per cm. The index is at 1550 nm, from that spectrum alone. The index leaves out the defects' absorption, below the Tauc gap or under 0.25 eV in r²SCAN. A nearly gapless cell's index can be a fifth from the others'.", "check_against_measurements": {"summary": "Against measurements on chalcogenide films and glasses, this method's mean error, and its root-mean-square error in a change, were: density 3% low and 4% (32 cases, and 1 with no value); Young's modulus 14% low and 20% (32 cases); index 7% high and 11% (18 cases); dielectric constant κ 4% high and 24% (8 cases, and 2 with no value); Tauc gap 22% low and 29% (27 cases). Over amorphous materials of all sorts, they were 1% high and 2% for 50 bond lengths, and 1% high and 13% for 53 coordination numbers. Between like materials the Tauc gap did no better than predicting no change. There were too few cases to judge dielectric constant κ. No formation energy or thermal conductivity was compared.", "properties": {"density": {"bar": "met", "least_change_taken_as_resolved": "10%"}, "Young's modulus": {"bar": "missed, with an error in a change of 20%, against a bar of 13% and 44% for predicting no change", "least_change_taken_as_resolved": "22%"}, "refractive index": {"bar": "missed, with an error in a change of 11%, against a bar of 3.5% and 22% for predicting no change", "least_change_taken_as_resolved": "13%"}, "mean bond length": {"bar": "missed, with an error in a change of 2.7% among films, against a bar of 2% and 22% for predicting no change", "least_change_taken_as_resolved": "4%"}, "mean coordination number": {"bar": "missed, with an error in a change of 13% (15% among films), against a bar of 10% and 69% for predicting no change", "least_change_taken_as_resolved": "17%"}}, "failed": {"Tauc gap, between like materials": "an error in a change of 29%, against a bar of 9% and 24% for predicting no change"}}, "atoms_in_the_cell": {"Ge": 19, "S": 75, "Se": 6}, "density_g_per_cm3": 2.605, "youngs_modulus_gpa": 10.319, "mean_coordination": 2.38, "mean_bond_length_angstrom": 2.189, "formation_energy_ev_per_atom": -0.132, "static_dielectric_constant": 5.478, "refractive_index": 2.102, "tauc_gap_ev": 2.395, "bulk_modulus_gpa": 10.41, "shear_modulus_gpa": 3.865, "electronic_dielectric_constant": 4.513, "hse06_gap_between_levels_at_gamma_ev": 2.801, "failures": [], "structure_from_the_learned_potential": {"cubic_cell_side_angstrom": 13.957, "positions_angstrom": {"Ge": [[1.536, 10.436, 13.425], [10.173, 8.112, 3.44], [10.362, 5.355, 2.573], [4.001, 12.811, 13.923], [0.948, 5.77, 7.889], [10.21, 13.411, 11.161], [8.566, 3.176, 4.6], [9.104, 10.297, 11.546], [5.393, 10.277, 3.12], [5.609, 6.959, 8.968], [0.991, 11.135, 10.248], [8.511, 10.744, 4.442], [0.095, 11.134, 7.223], [8.006, 7.639, 11.35], [0.824, 5.958, 4.988], [1.673, 2.894, 3.519], [2.657, 8.799, 8.463], [7.412, 4.536, 7.378], [5.982, 12.73, 5.488]], "S": [[13.881, 4.156, 4.064], [4.034, 5.557, 13.072], [6.962, 4.594, 5.209], [1.393, 7.653, 3.622], [11.779, 13.158, 6.064], [6.835, 9.273, 4.483], [9.986, 8.053, 5.7], [12.05, 7.806, 12.737], [4.62, 8.339, 7.527], [4.158, 8.565, 2.298], [6.001, 12.92, 1.045], [4.612, 12.446, 8.286], [8.62, 6.728, 2.577], [8.006, 2.217, 2.678], [13.482, 9.471, 9.8], [0.93, 3.762, 10.615], [10.385, 4.053, 0.763], [0.577, 1.123, 6.205], [13.328, 6.617, 6.565], [0.438, 10.61, 1.422], [4.492, 4.987, 9.013], [1.827, 11.71, 2.446], [13.282, 12.038, 5.31], [1.847, 6.972, 9.509], [11.956, 6.944, 2.766], [6.276, 11.596, 7.405], [6.036, 1.667, 2.897], [6.531, 10.98, 1.29], [12.474, 6.601, 11.119], [4.032, 1.858, 12.081], [11.693, 0.667, 10.054], [6.486, 3.287, 13.737], [8.318, 5.427, 11.638], [9.386, 8.734, 9.969], [1.656, 2.665, 1.264], [7.617, 6.64, 8.044], [4.346, 11.905, 4.21], [1.246, 4.574, 0.621], [12.547, 1.244, 6.097], [11.665, 1.393, 2.394], [7.435, 11.709, 11.071], [5.991, 3.593, 8.797], [9.445, 0.764, 12.855], [5.13, 0.46, 8.167], [1.284, 8.372, 12.614], [13.775, 7.632, 13.852], [4.887, 3.301, 2.399], [0.873, 12.661, 8.65], [5.836, 7.994, 10.916], [8.384, 8.925, 13.15], [0.667, 12.092, 12.198], [9.264, 3.28, 7.683], [1.645, 9.623, 6.648], [5.974, 2.559, 11.928], [12.3, 10.307, 8.347], [7.933, 12.885, 4.391], [2.998, 10.132, 10.213], [9.572, 13.549, 0.565], [3.745, 10.635, 13.554], [8.83, 1.776, 6.337], [0.834, 1.768, 10.965], [11.507, 13.657, 1.223], [2.865, 5.756, 0.865], [12.092, 2.979, 1.15], [3.474, 7.674, 4.0], [10.956, 11.455, 11.958], [2.513, 5.412, 6.338], [10.563, 4.142, 4.431], [1.318, 0.812, 4.289], [13.843, 4.048, 8.821], [9.85, 4.916, 10.385], [11.582, 4.794, 11.459], [5.068, 0.747, 6.107], [4.086, 13.781, 11.882], [5.935, 5.35, 13.686]], "Se": [[10.011, 10.31, 2.652], [8.529, 12.922, 9.577], [12.827, 1.374, 11.874], [9.768, 10.15, 6.358], [2.143, 13.582, 1.322], [3.777, 3.8, 4.232]]}}, "structure_relaxed_by_dft": {"cubic_cell_side_angstrom": 13.949, "positions_angstrom": {"Ge": [[1.505, 10.515, 13.391], [10.156, 8.028, 3.355], [10.37, 5.236, 2.57], [4.011, 12.847, 13.799], [0.978, 5.789, 7.934], [10.172, 13.429, 11.266], [8.584, 3.114, 4.637], [9.103, 10.275, 11.546], [5.381, 10.324, 3.039], [5.612, 6.917, 9.003], [0.976, 11.163, 10.203], [8.526, 10.694, 4.322], [0.119, 11.109, 7.158], [8.015, 7.592, 11.377], [0.799, 6.058, 5.013], [1.699, 2.992, 3.493], [2.689, 8.801, 8.492], [7.39, 4.455, 7.42], [6.046, 12.705, 5.45]], "S": [[13.895, 4.214, 4.098], [3.859, 5.66, 13.058], [6.979, 4.549, 5.239], [1.303, 7.768, 3.64], [11.894, 13.18, 5.829], [6.829, 9.236, 4.344], [9.88, 7.997, 5.608], [11.984, 7.895, 12.681], [4.668, 8.348, 7.572], [4.054, 8.654, 2.284], [5.987, 12.967, 0.983], [4.731, 12.317, 8.264], [8.618, 6.605, 2.507], [7.964, 2.201, 2.699], [13.474, 9.489, 9.738], [0.909, 3.835, 10.756], [10.438, 3.855, 0.808], [0.747, 1.062, 6.13], [13.295, 6.61, 6.639], [0.438, 10.774, 1.396], [4.446, 4.964, 9.027], [1.901, 11.864, 2.325], [13.428, 12.051, 5.208], [1.891, 6.981, 9.563], [11.96, 6.837, 2.717], [6.408, 11.543, 7.332], [6.016, 1.611, 3.006], [6.516, 11.02, 1.189], [12.408, 6.684, 11.083], [4.079, 1.765, 11.767], [11.642, 0.771, 10.205], [6.196, 3.236, 13.735], [8.33, 5.385, 11.735], [9.383, 8.682, 9.977], [1.655, 2.825, 1.221], [7.625, 6.565, 8.103], [4.368, 11.95, 4.176], [1.118, 4.736, 0.689], [12.729, 1.262, 6.154], [11.64, 1.246, 2.549], [7.421, 11.689, 11.099], [5.908, 3.534, 8.798], [9.401, 0.659, 13.057], [5.156, 0.35, 8.174], [1.228, 8.432, 12.623], [13.676, 7.76, 13.857], [4.832, 3.174, 2.462], [0.898, 12.662, 8.58], [5.839, 7.954, 10.961], [8.388, 8.901, 13.169], [0.623, 12.157, 12.143], [9.252, 3.209, 7.732], [1.685, 9.578, 6.655], [6.028, 2.457, 11.873], [12.294, 10.296, 8.265], [7.98, 12.855, 4.294], [2.989, 10.163, 10.236], [9.591, 13.355, 0.704], [3.724, 10.655, 13.516], [8.833, 1.704, 6.373], [0.797, 1.848, 11.151], [11.528, 13.521, 1.356], [2.755, 5.912, 0.874], [12.138, 2.822, 1.324], [3.385, 7.802, 4.025], [10.966, 11.433, 11.93], [2.532, 5.556, 6.33], [10.581, 4.093, 4.474], [1.373, 0.866, 4.155], [13.922, 4.041, 8.891], [9.843, 4.801, 10.493], [11.615, 4.844, 11.491], [5.101, 0.706, 6.129], [4.141, 13.674, 11.687], [5.762, 5.28, 13.594]], "Se": [[10.021, 10.215, 2.517], [8.467, 13.025, 9.677], [12.755, 1.487, 12.032], [9.8, 10.12, 6.229], [2.175, 13.723, 1.155], [3.767, 3.902, 4.268]]}}, "run_times": ["melt and quench on a learned NEP in LAMMPS, and an anneal on PET-MAD-S 1.6, 6 runs (100 atoms): 824 to 848 s each on 4 vCPUs (Intel Xeon).", "r²SCAN+rVV10 relaxation in VASP, 6 runs (100 atoms): 386 to 1,359 s each on 16 vCPUs (AMD EPYC, Intel Xeon).", "r²SCAN response to a field in VASP, 4 runs (100 atoms): 1,056 to 2,231 s each on 16 vCPUs (AMD EPYC, Intel Xeon).", "r²SCAN+rVV10 force constants in VASP, 4 runs (100 atoms): 393 to 1,055 s each on 16 vCPUs (AMD EPYC, Intel Xeon).", "r²SCAN+rVV10 elastic constants in VASP, 4 runs (100 atoms): 1,055 to 1,180 s each on 16 vCPUs (AMD EPYC).", "HSE06 levels in VASP, 4 runs (100 atoms): 130 to 198 s each on 16 vCPUs (AMD EPYC, Intel Xeon).", "r²SCAN optical spectrum in VASP, 4 runs (100 atoms): 356 to 1,224 s each on 16 vCPUs (AMD EPYC, Intel Xeon).", "r²SCAN+rVV10 elastic constants in VASP, with no result, 2 runs: 611 to 764 s each on 16 vCPUs (Intel Xeon)."]}